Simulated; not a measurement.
{"case": "S in place of Si at the interface of TiSi(101) on Si(001)", "method": "The results below are calculated by density functional theory, and not measured. Each follows the name of its functional. The learned potential PET-MAD relaxed 251 starting structures. From its lowest and displacements of the best, r²SCAN in our DFT code (PAW, 500 eV, Gaussian smearing of 0.1 eV) relaxed 18 to 0.02 eV/Å on a shifted 3×3 k-mesh, and gave the listed sites' values on 6×6. The slab has a dipole correction. Its two ends are held, at the distance that PET-MAD's relaxation or else the clean cell gave, unless r²SCAN's stress across it was over 0.3 GPa and so reset that. HSE06, also in our DFT code, ran on the whole cell at r²SCAN's structures. Its value is its difference from r²SCAN on 4×4, added to r²SCAN's. Taking that on 3×3 instead moves the energies and shifts that are given by up to 0.03 eV. For 5 of HSE06's sites our DFT code warned that a state with a gap or unpaired electrons might lie lower, which wasn't pursued. Band edges are the bulk crystal's in the same functional, placed in the cell by the potential at its atoms. For the lower density, only each region's lowest site, and any undistorted rival of a distorted one, were relaxed again by r²SCAN in a wider cell, with spin where they had it and values on 3×3. The meshes leave a change of under about 0.03 eV between the densities unresolved. A site has spin only where a moment is given. Nothing has spin–orbit coupling.", "check_against_measurements": "This method failed its check against measurements: r²SCAN missed 14 segregation and partition energies at silicides and germanides by 0.46 eV (root mean square), against 0.28 eV for guessing zero, though nearly all of those rest on one study each and about half weren't at equilibrium. Its shifts at the lowest site missed 22 measured changes in the effective barrier, mostly at unknown densities of dopant, by 0.26 eV, against 0.29 eV for guessing no change, and had the right sign for only 11 of the 15 that were 0.1 eV or more. No measurement tested the segregation energy from the semiconductor's interior, which site is lowest, the barriers themselves, or any value in HSE06 or at the lower density.", "numerical_checks": "In 24 cases at contacts, r²SCAN single points in VASP came within 0.08 eV of our DFT code's for one segregation energy each and any shift, and a finer k-mesh moved those by up to 0.04 eV. A longer search found no lower site for that energy but for a form of Se in Si that only a dense sheet can take. A slab thinner by a fifth moved four dopants' energies at one contact by up to 0.07 eV from the semiconductor's interior and 0.13 eV from the metal's.", "limits": "This is one ordered interface at 0 K, with one dopant atom in each cell. It has no steps, dislocations, vacancies, clusters or second phases, which can dominate a real sample, and nothing tests whether so much of the dopant would dissolve.", "interface": "Calculated figures here are r²SCAN's, unless another method is named. TiSi (FeB type, space group Pnma, with a = 6.51, b = 3.63 and c = 4.99 Å before straining) is laid with its (101) face on Si(001), and its [0 1 0] direction along the semiconductor's [1 −1 0]. The semiconductor has r²SCAN's own lattice, and the contact is strained to fit it, by +6.0% along that direction and −6.1% across it. This orientation was picked because it fits a small cell, and needn't be the one in which a real film grows. The Si ends in a plane of 4 Si, with 2 bonds between those atoms. The next plane has 4 Si and 2 Ti, and the one over it 4 Si and 2 Ti. The bonds from the semiconductor to the contact, up to 1.2 times the sum of the covalent radii, are 8 Si–Ti of 2.70 to 2.83 Å and 2 Si–Si of 2.55 Å. The slab has 30 Å of the semiconductor under 13 Å of the contact. The contact's far face is held on the strained crystal's sites, and is bare. Hydrogen closes every bond of the semiconductor's far face. The learned potential PET-MAD searched over where each crystal ends and how the two lie, with single atoms of Ti and Si added or removed, and r²SCAN relaxed 10 of its lowest structures. The lowest of those was taken. Short anneals with that potential then found no lower arrangement of the same atoms. The search may have missed a lower structure, and kept only abrupt ones, so any mixing or further reaction of the two crystals is left out. The structure wasn't compared with a measured one.", "definitions": "The segregation energy is that of the cell with S on the lowest site found at the interface, less that with it on the lowest found in one side's interior, both in place of Si. It is negative where the dopant prefers the interface, which reaches from about 3.6 Å under the boundary to 4.0 Å over it. The boundary is the height at which Si, below, meets TiSi. The energies in sites count from that lowest site at the interface. Every cell is neutral and has one dopant, so in an interior too the dopants form a sheet. Its carriers can pass to the other side, 1 to 2 nm away, so that reference isn't a bulk crystal's at a set Fermi level. The shift is the doped cell's barrier for electrons less the clean cell's, from the electrostatic potential at the deep atoms of each side, so that it includes any band bending in the first 1 to 2 nm. The barrier for holes changes by as much the other way. A barrier lies between the Fermi level and a band edge of bulk Si, and is negative where the Fermi level is in that band. S was also tried in place of Ti or as an interstitial, with DFT only where the potential put that near the lowest. Sites that replace different atoms are compared at the chemical potentials that the crystals Si and TiSi set.", "warnings": ["Some of these results are doubtful; see the notes after them."], "dopant_density_in_1e14_per_cm2": 1.69, "segregation_energy_eV": {"from the interior of Si": {"r2SCAN": -1.92, "HSE06": -1.95}, "from the interior of TiSi": {"r2SCAN": -0.38, "HSE06": -0.38}}, "electron_barrier_shift_eV": {"r2SCAN": 0.0, "HSE06": 0.0}, "lowest_site_at_the_interface": {"relaxed_in": "r2SCAN", "place": "the second atomic layer of TiSi", "sort": "in place of Si", "height_over_the_boundary_A": 2.3, "neighbours": "6 Ti at 2.41 to 2.61 Å", "replaces_atom": 104}, "partition_energy_eV": {"inside TiSi less inside Si": {"r2SCAN": -1.54, "HSE06": -1.57}}, "barriers_eV": {"r2SCAN": {"clean": {"for electrons": 0.44, "for holes": 0.34}, "doped": {"for electrons": 0.44, "for holes": 0.34}}, "HSE06": {"clean": {"for electrons": 0.6, "for holes": 0.56}, "doped": {"for electrons": 0.6, "for holes": 0.56}}}, "at_a_lower_density_in_r2SCAN": {"dopant_density_in_1e14_per_cm2": 0.84, "segregation_energy_eV": {"from the interior of Si": -2.13, "from the interior of TiSi": -0.45}, "electron_barrier_shift_eV": -0.01, "neighbours_at_the_interface": "6 Ti at 2.41 to 2.58 Å"}, "sites": [{"relaxed_in": "r2SCAN", "place": "the interior of Si", "sort": "in place of Si", "height_over_the_boundary_A": -15.6, "neighbours": "4 Si at 2.46 to 2.48 Å", "replaces_atom": 44, "counts_as_the_interface": false, "energy_eV": {"r2SCAN": 1.92, "HSE06": 1.95}, "raises_the_upper_ends_levels_against_the_lowers_by_eV": {"r2SCAN": 0.5}}, {"relaxed_in": "r2SCAN", "place": "the seventh atomic layer of Si", "sort": "in place of Si", "height_over_the_boundary_A": -8.8, "neighbours": "4 Si at 2.41 to 2.53 Å", "replaces_atom": 58, "counts_as_the_interface": false, "energy_eV": {"r2SCAN": 1.87}, "raises_the_upper_ends_levels_against_the_lowers_by_eV": {"r2SCAN": 0.44}}, {"relaxed_in": "r2SCAN", "place": "the third atomic layer of Si", "sort": "in place of Si", "height_over_the_boundary_A": -3.6, "neighbours": "3 Si at 2.30 to 2.36 Å", "replaces_atom": 86, "largest_move_of_another_atom_A": 1.2, "counts_as_the_interface": true, "energy_eV": {"r2SCAN": 1.07, "HSE06": 0.99}, "electron_barrier_shift_eV": {"r2SCAN": -0.44, "HSE06": -0.57}}, {"relaxed_in": "r2SCAN", "place": "the first atomic layer of Si", "sort": "in place of Si", "height_over_the_boundary_A": -1.2, "neighbours": "2 Si at 2.30 Å and 2 Ti at 2.72 Å", "replaces_atom": 82, "moved_off_that_site_A": 0.5, "counts_as_the_interface": true, "energy_eV": {"r2SCAN": 0.61}, "electron_barrier_shift_eV": {"r2SCAN": -0.12}}, {"relaxed_in": "r2SCAN", "place": "the first atomic layer of TiSi", "sort": "in place of Si", "height_over_the_boundary_A": 0.6, "neighbours": "4 Ti at 2.52 to 2.72 Å and 2 Si at 2.64 to 2.65 Å", "replaces_atom": 106, "counts_as_the_interface": true, "energy_eV": {"r2SCAN": 0.32}, "electron_barrier_shift_eV": {"r2SCAN": -0.05}}, {"relaxed_in": "r2SCAN", "place": "the first atomic layer of TiSi", "sort": "in place of Si", "height_over_the_boundary_A": 1.2, "neighbours": "4 Ti at 2.44 to 2.50 Å", "replaces_atom": 107, "counts_as_the_interface": true, "energy_eV": {"r2SCAN": 0.04, "HSE06": -0.02}, "electron_barrier_shift_eV": {"r2SCAN": -0.14, "HSE06": -0.17}}, {"relaxed_in": "r2SCAN", "place": "the second atomic layer of TiSi", "sort": "in place of Si", "height_over_the_boundary_A": 2.1, "neighbours": "6 Ti at 2.37 to 2.53 Å", "replaces_atom": 105, "counts_as_the_interface": true, "energy_eV": {"r2SCAN": 0.26}, "electron_barrier_shift_eV": {"r2SCAN": -0.03}}, {"relaxed_in": "r2SCAN", "place": "the second atomic layer of TiSi", "sort": "in place of Si", "height_over_the_boundary_A": 2.3, "neighbours": "6 Ti at 2.41 to 2.61 Å", "replaces_atom": 104, "counts_as_the_interface": true, "energy_eV": {"r2SCAN": 0.0, "HSE06": 0.0}, "electron_barrier_shift_eV": {"r2SCAN": 0.0, "HSE06": 0.0}}, {"relaxed_in": "r2SCAN", "place": "the interior of TiSi", "sort": "in place of Si", "height_over_the_boundary_A": 8.5, "neighbours": "7 Ti at 2.47 to 2.77 Å and 2 Si at 2.64 to 2.65 Å", "replaces_atom": 132, "counts_as_the_interface": false, "energy_eV": {"r2SCAN": 0.38, "HSE06": 0.38}}, {"relaxed_in": "r2SCAN", "place": "the interior of TiSi", "sort": "in place of Si", "height_over_the_boundary_A": 8.8, "neighbours": "7 Ti at 2.43 to 2.61 Å and 2 Si at 2.60 Å", "replaces_atom": 133, "counts_as_the_interface": false, "energy_eV": {"r2SCAN": 0.42}}], "change_in_an_electrons_potential_energy": {"about": "In r²SCAN, with the dopant on that lowest site: the median over the other atoms in slices of 4 Å, against the deep atoms of Si.", "height_over_the_boundary_A": [-30, -27, -22, -18, -14, -10, -6, -2, 2, 6, 10, 13], "eV": [0.0, 0.0, 0.0, 0.0, 0.0, 0.0, 0.0, -0.03, -0.05, -0.02, 0.0, 0.01]}, "structures": {"about": "Cartesian positions in Å, both relaxed in r²SCAN. The doped one has the lowest site at the interface, and began from PET-MAD's relaxed structure. Atoms count from 1.", "cell": [[7.6993, 0.0, 0.0], [0.0, 7.6993, 0.0], [0.0, 0.0, 58.937]], "boundary_z": 38.38, "held_atoms": [1, 2, 9, 10, 17, 18, 25, 26, 33, 34, 35, 36, 37, 38, 39, 40, 143, 144, 146, 147, 148, 149, 154, 155, 157, 158, 159, 160], "clean": ["Si 3.558 3.859 7.873", "Si 3.905 5.785 9.158", "Si 5.826 1.935 10.518", "Si 5.789 3.859 11.877", "Si 0.015 0.010 13.238", "Si 0.017 1.935 14.599", "Si 1.942 5.784 15.960", "Si 1.942 0.009 17.321", "Si 3.558 0.010 7.871", "Si 3.905 1.934 9.159", "Si 5.826 5.784 10.518", "Si 5.789 0.010 11.878", "Si 0.015 3.859 13.238", "Si 0.017 5.784 14.599", "Si 1.942 1.934 15.960", "Si 1.942 3.859 17.322", "Si 7.407 3.860 7.876", "Si 0.057 5.785 9.161", "Si 1.977 1.935 10.519", "Si 1.940 3.860 11.879", "Si 3.865 0.010 13.239", "Si 3.867 1.935 14.600", "Si 5.792 5.784 15.960", "Si 5.792 0.009 17.321", "Si 7.407 0.011 7.877", "Si 0.057 1.935 9.160", "Si 1.977 5.784 10.519", "Si 1.940 0.010 11.879", "Si 3.865 3.859 13.239", "Si 3.867 5.784 14.600", "Si 5.792 1.934 15.960", "Si 5.792 3.859 17.322", "H 2.086 3.859 7.664", "H 4.129 3.859 6.501", "H 2.086 0.010 7.659", "H 4.132 0.010 6.502", "H 0.270 3.860 6.501", "H 5.933 3.861 7.679", "H 5.932 0.012 7.684", "H 0.266 0.010 6.500", "Si 3.867 3.859 18.683", "Si 3.867 5.784 20.044", "Si 5.792 1.933 21.404", "Si 5.792 3.858 22.764", "Si 0.018 0.009 24.129", "Si 0.018 1.936 25.489", "Si 1.943 5.779 26.847", "Si 1.943 0.006 28.202", "Si 3.868 3.860 29.581", "Si 3.867 0.009 18.682", "Si 3.867 1.933 20.043", "Si 5.792 5.784 21.405", "Si 5.792 0.009 22.767", "Si 0.018 3.857 24.124", "Si 0.018 5.780 25.487", "Si 1.943 1.936 26.850", "Si 1.943 3.859 28.217", "Si 3.868 0.005 29.560", "Si 0.018 3.859 18.683", "Si 0.018 5.784 20.044", "Si 1.942 1.933 21.404", "Si 1.942 3.858 22.764", "Si 3.867 0.009 24.129", "Si 3.867 1.936 25.489", "Si 5.792 5.779 26.847", "Si 5.792 0.006 28.202", "Si 0.018 3.860 29.581", "Si 0.018 0.009 18.682", "Si 0.018 1.933 20.043", "Si 1.942 5.784 21.405", "Si 1.942 0.009 22.767", "Si 3.867 3.857 24.124", "Si 3.867 5.780 25.487", "Si 5.792 1.936 26.850", "Si 5.792 3.859 28.217", "Si 0.018 0.005 29.560", "Si 3.868 5.793 30.936", "Si 5.792 1.918 32.286", "Si 5.792 3.852 33.621", "Si 0.018 0.026 35.060", "Si 0.018 1.956 36.416", "Si 1.943 4.908 37.554", "Si 3.868 1.921 30.927", "Si 5.792 5.797 32.298", "Si 5.792 0.013 33.684", "Si 0.018 3.820 34.972", "Si 0.018 5.747 36.340", "Si 1.943 2.476 37.736", "Si 0.018 5.793 30.936", "Si 1.943 1.918 32.286", "Si 1.943 3.851 33.621", "Si 3.868 0.026 35.060", "Si 3.868 1.956 36.416", "Si 5.793 4.908 37.555", "Si 0.018 1.921 30.927", "Si 1.943 5.797 32.299", "Si 1.943 0.013 33.684", "Si 3.868 3.820 34.972", "Si 3.868 5.747 36.341", "Si 5.792 2.475 37.736", "Ti 0.018 6.099 39.031", "Ti 1.943 6.933 41.613", "Ti 1.943 2.291 40.561", "Si 0.018 0.567 40.462", "Si 1.943 4.845 40.227", "Si 1.943 0.226 38.945", "Si 0.018 3.559 39.370", "Ti 0.018 1.436 42.909", "Ti 1.943 5.262 44.535", "Ti 0.018 4.492 41.888", "Si 0.018 3.557 44.438", "Si 1.943 0.146 44.112", "Si 1.943 3.149 42.990", "Si 0.018 6.550 43.343", "Ti 3.868 6.099 39.031", "Ti 5.792 6.933 41.613", "Ti 5.793 2.291 40.560", "Si 3.868 0.567 40.462", "Si 5.793 4.845 40.227", "Si 5.792 0.225 38.945", "Si 3.868 3.559 39.371", "Ti 3.868 1.436 42.909", "Ti 5.793 5.262 44.535", "Ti 3.867 4.492 41.888", "Si 3.868 3.557 44.438", "Si 5.793 0.146 44.111", "Si 5.793 3.149 42.990", "Si 3.868 6.550 43.343", "Ti 1.943 2.208 45.552", "Ti 0.018 4.408 46.861", "Ti 0.018 7.451 45.845", "Si 1.943 6.110 46.969", "Si 0.018 1.820 47.286", "Ti 5.792 2.208 45.552", "Ti 3.868 4.408 46.861", "Ti 3.868 7.451 45.845", "Si 5.793 6.110 46.969", "Si 3.868 1.820 47.286", "Ti 1.943 5.149 49.510", "Ti 1.943 0.538 48.501", "Si 0.018 6.525 48.433", "Si 1.943 3.115 48.041", "Ti 0.018 7.388 50.852", "Ti 1.943 3.520 52.437", "Ti 0.018 2.761 49.760", "Si 0.018 1.816 52.369", "Si 1.943 6.098 52.033", "Si 1.943 1.393 50.919", "Si 0.018 4.810 51.255", "Ti 5.793 5.149 49.510", "Ti 5.793 0.538 48.501", "Si 3.868 6.525 48.433", "Si 5.793 3.115 48.040", "Ti 3.868 7.388 50.852", "Ti 5.793 3.520 52.437", "Ti 3.868 2.761 49.760", "Si 3.868 1.816 52.369", "Si 5.793 6.098 52.033", "Si 5.793 1.393 50.919", "Si 3.868 4.810 51.255"], "doped": ["Si 3.558 3.859 7.820", "Si 3.905 5.785 9.105", "Si 5.826 1.941 10.468", "Si 5.790 3.868 11.830", "Si 0.016 0.024 13.193", "Si 0.020 1.950 14.556", "Si 1.945 5.805 15.920", "Si 1.946 0.032 17.283", "Si 3.558 0.010 7.818", "Si 3.905 1.934 9.106", "Si 5.826 5.791 10.468", "Si 5.790 0.018 11.830", "Si 0.016 3.873 13.193", "Si 0.020 5.799 14.556", "Si 1.945 1.955 15.920", "Si 1.946 3.882 17.284", "Si 7.407 3.860 7.823", "Si 0.057 5.785 9.108", "Si 1.977 1.942 10.469", "Si 1.941 3.868 11.831", "Si 3.866 0.024 13.194", "Si 3.870 1.950 14.557", "Si 5.795 5.805 15.920", "Si 5.796 0.032 17.283", "Si 7.407 0.011 7.824", "Si 0.057 1.935 9.107", "Si 1.978 5.792 10.469", "Si 1.941 0.019 11.831", "Si 3.866 3.873 13.193", "Si 3.870 5.800 14.557", "Si 5.795 1.956 15.920", "Si 5.796 3.882 17.284", "H 2.086 3.859 7.611", "H 4.129 3.859 6.448", "H 2.086 0.010 7.606", "H 4.132 0.010 6.449", "H 0.270 3.860 6.448", "H 5.933 3.861 7.626", "H 5.932 0.012 7.631", "H 0.266 0.010 6.447", "Si 3.871 3.887 18.647", "Si 3.873 5.814 20.010", "Si 5.797 1.968 21.374", "Si 5.799 3.895 22.735", "Si 0.025 0.051 24.103", "Si 0.026 1.980 25.464", "Si 1.951 5.828 26.827", "Si 1.951 0.058 28.183", "Si 3.876 3.913 29.563", "Si 3.871 0.037 18.646", "Si 3.872 1.963 20.010", "Si 5.797 5.819 21.374", "Si 5.799 0.045 22.739", "Si 0.025 3.900 24.098", "Si 0.026 5.824 25.464", "Si 1.950 1.986 26.827", "Si 1.951 3.909 28.198", "Si 3.877 0.064 29.543", "Si 0.021 3.887 18.647", "Si 0.023 5.814 20.010", "Si 1.948 1.968 21.374", "Si 1.949 3.895 22.735", "Si 3.874 0.051 24.103", "Si 3.876 1.980 25.465", "Si 5.800 5.828 26.827", "Si 5.802 0.058 28.183", "Si 0.027 3.915 29.565", "Si 0.021 0.037 18.646", "Si 0.023 1.963 20.010", "Si 1.948 5.819 21.374", "Si 1.949 0.046 22.739", "Si 3.874 3.900 24.098", "Si 3.876 5.824 25.463", "Si 5.801 1.986 26.828", "Si 5.802 3.909 28.198", "Si 0.027 0.061 29.545", "Si 3.876 5.851 30.915", "Si 5.803 1.979 32.278", "Si 5.797 3.919 33.611", "Si 0.025 0.085 35.047", "Si 0.023 2.027 36.377", "Si 1.943 4.987 37.567", "Si 3.876 1.979 30.917", "Si 5.797 5.858 32.282", "Si 5.797 0.072 33.673", "Si 0.024 3.902 34.958", "Si 0.023 5.821 36.355", "Si 1.918 2.547 37.728", "Si 0.027 5.849 30.922", "Si 1.949 1.979 32.278", "Si 1.952 3.918 33.611", "Si 3.875 0.088 35.056", "Si 3.874 2.022 36.421", "Si 5.803 4.986 37.568", "Si 0.027 1.979 30.914", "Si 1.956 5.858 32.283", "Si 1.953 0.072 33.674", "Si 3.874 3.888 34.968", "Si 3.875 5.810 36.344", "Si 5.826 2.545 37.729", "Ti 0.023 6.276 39.096", "Ti 1.947 6.994 41.586", "Ti 1.858 2.304 40.513", "S 0.026 0.629 40.702", "Si 1.950 4.890 40.221", "Si 2.114 0.256 38.788", "Si 0.024 3.691 39.305", "Ti 0.023 1.434 42.975", "Ti 1.971 5.268 44.521", "Ti 0.027 4.510 41.885", "Si 0.024 3.580 44.443", "Si 1.954 0.150 44.110", "Si 1.943 3.149 42.969", "Si 0.023 6.536 43.375", "Ti 3.874 6.116 39.034", "Ti 5.804 6.996 41.586", "Ti 5.892 2.305 40.513", "Si 3.874 0.636 40.422", "Si 5.797 4.889 40.223", "Si 5.633 0.258 38.789", "Si 3.874 3.556 39.379", "Ti 3.875 1.446 42.899", "Ti 5.775 5.268 44.522", "Ti 3.872 4.500 41.887", "Si 3.874 3.552 44.428", "Si 5.792 0.149 44.112", "Si 5.804 3.152 42.968", "Si 3.874 6.569 43.323", "Ti 1.946 2.218 45.544", "Ti 0.021 4.415 46.863", "Ti 0.025 7.456 45.851", "Si 1.947 6.112 46.960", "Si 0.021 1.827 47.286", "Ti 5.799 2.218 45.543", "Ti 3.873 4.412 46.857", "Ti 3.871 7.452 45.838", "Si 5.796 6.114 46.959", "Si 3.871 1.824 47.282", "Ti 1.944 5.150 49.508", "Ti 1.947 0.541 48.497", "Si 0.021 6.529 48.432", "Si 1.946 3.119 48.036", "Ti 0.018 7.388 50.852", "Ti 1.943 3.520 52.437", "Ti 0.021 2.760 49.760", "Si 0.018 1.816 52.369", "Si 1.943 6.098 52.034", "Si 1.943 1.393 50.920", "Si 0.018 4.810 51.255", "Ti 5.794 5.151 49.508", "Ti 5.794 0.541 48.498", "Si 3.870 6.526 48.432", "Si 5.796 3.118 48.037", "Ti 3.868 7.388 50.852", "Ti 5.793 3.520 52.437", "Ti 3.869 2.760 49.758", "Si 3.868 1.816 52.369", "Si 5.793 6.098 52.034", "Si 5.793 1.393 50.920", "Si 3.868 4.810 51.255"]}, "notes_on_the_results": {"warnings": ["In r²SCAN a site in the first atomic layer of TiSi is only 0.04 eV over the interface's lowest and gives a shift of −0.14 eV, so the shift hangs on which is taken.", "On some of the other sites r²SCAN's Fermi level reaches a band edge, which limits their shifts.", "A form of the main sites' sort that r²SCAN puts up to 0.4 eV lower was set aside, in which an atom beside S bonds to one beside its copy in the next cell. Where such forms were tried in a wider cell of bulk-like Si, they didn't survive.", "In r²SCAN the segregation energy from Si changes by −0.21 eV at the lower density, so the main value isn't a lone dopant's."]}, "run_times": ["r²SCAN relaxation in our DFT code, 25 runs (160 to 320 atoms): 185 to 546 s each on 16 vCPUs (AMD EPYC, Intel Xeon).", "search of the dopant's sites with the learned potential PET-MAD (160 atoms): 653 s on 16 vCPUs (AMD EPYC).", "r²SCAN single point in our DFT code, 31 runs (2 to 320 atoms): 3 to 707 s each on 16 vCPUs (AMD EPYC).", "HSE06 single point in our DFT code, 12 runs (160 atoms): 294 to 538 s each on 32 vCPUs (AMD EPYC).", "r²SCAN band edges of a bulk crystal in our DFT code, 2 runs (2 atoms): 5 s each on 16 vCPUs (AMD EPYC).", "HSE06 band edges of a bulk crystal in our DFT code (2 atoms): 7 s on 16 vCPUs (AMD EPYC)."]}